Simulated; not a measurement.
{"formula": "BaWO4", "space_group": "I4_1/a", "property": "phonon spectrum", "method": {"name": "harmonic phonons by finite displacements in r²SCAN", "program": "The DFT code for the forces and phonopy 4.13 for the interpolation, with our own scripts for the force constants and sums", "known_error": "In our tests of r²SCAN on insulators without moments, the highest optical frequency at Γ, without any longitudinal shift, was typically 1.3% from the measured one (91 crystals) and the entropy at 298 K 1.2% (62), with nine in ten within about 6 and 4%, but one soft polar mode was 30% too low."}, "notes": ["The force constants are from frozen waves at 4 distinct wavevectors, on a superlattice that is at least 11 Å across.", "The LO–TO splitting is from Born charges and ε∞ found by perturbation theory with r²SCAN.", "The sums over the modes are given whether or not the crystal survives to each temperature, and leave out anharmonicity and thermal expansion.", "An instability between the calculated wavevectors could be missed, as could a weak one to a uniform strain.", "The Debye temperature is that of a Debye spectrum with the same mean frequency, and can lie far from the usual one, which rests on the sound waves.", "The dispersion's lines are in the reciprocal axes of the conventional cell, and run from Γ up to the wave that doubles the primitive cell. A point with * is interpolated, which is least sure for the lowest branches, and can make a real mode imaginary. At ζ = 0 the longitudinal modes have their shift for that direction.", "Wavevectors q are in the reciprocal axes of the conventional cell.", "The values leave out spin–orbit coupling.", "The remaining notes are on the crystal's structure and ground state.", "In a wide-gap oxide of Ti, V, Nb, Ta, Mo or W, the gap in r²SCAN is typically 0 to 15% below the measured edge of absorption, by our tests."], "structure": {"origin_choice": 2, "cell": {"a": 5.643, "c": 12.684}, "sites": [["Ba", "4a", 0, 0.25, 0.125], ["W", "4b", 0, 0.25, 0.625], ["O", "16f", 0.125, 0.0196, 0.7036]], "relaxed_in": "r²SCAN", "starting_structure": "a calculated one from the Materials Project"}, "values": {"has_imaginary_modes": false, "highest_frequency_cm-1": 942, "optical_frequencies_at_gamma_cm-1": [62, 78, 78, 101, 101, 102, 102, 115, 131, 134, 134, 156, 194, 194, 206, 268, 302, 302, 328, 331, 348, 352, 352, 378, 385, 800, 800, 806, 811, 811, 834, 937, 938], "frequencies_at_zone_boundary_cm-1": {"q = (0, 0, 1)": [43, 43, 62, 62, 78, 78, 87, 87, 115, 115, 122, 122, 154, 154, 167, 167, 169, 169, 304, 304, 324, 324, 342, 342, 354, 354, 379, 379, 797, 797, 814, 814, 867, 867, 937, 937], "q = (1/2, 0, 1/2)": [50, 59, 65, 71, 78, 85, 97, 97, 105, 105, 125, 127, 153, 154, 170, 177, 183, 202, 277, 309, 316, 329, 330, 344, 357, 361, 368, 369, 802, 802, 813, 813, 831, 892, 937, 938], "q = (1/2, 1/2, 0)": [51, 51, 66, 66, 81, 81, 87, 87, 107, 107, 126, 126, 151, 151, 173, 173, 189, 189, 290, 290, 322, 322, 346, 346, 355, 355, 371, 371, 808, 808, 820, 820, 850, 850, 937, 937]}, "dispersion_cm-1": {"(ζ, 0, 0)": {"ζ = 0": [0, 0, 0, 62, 77, 77, 101, 101, 102, 115, 122, 131, 134, 156, 158, 194, 194, 206, 268, 302, 324, 328, 331, 348, 352, 352, 378, 385, 800, 800, 806, 811, 834, 901, 937, 938], "ζ = 1/2*": [58, 59, 60, 67, 81, 88, 90, 97, 105, 111, 119, 127, 153, 161, 171, 173, 184, 195, 285, 307, 310, 332, 332, 345, 356, 358, 367, 370, 801, 804, 810, 818, 829, 891, 937, 938], "ζ = 1": [43, 43, 62, 62, 78, 78, 87, 87, 115, 115, 122, 122, 154, 154, 167, 167, 169, 169, 304, 304, 324, 324, 342, 342, 354, 354, 379, 379, 797, 797, 814, 814, 867, 867, 937, 937]}, "(ζ, ζ, 0)": {"ζ = 0": [0, 0, 0, 62, 77, 77, 101, 101, 102, 115, 122, 131, 134, 156, 158, 194, 194, 206, 268, 302, 324, 328, 331, 348, 352, 352, 378, 385, 800, 800, 806, 811, 834, 901, 937, 938], "ζ = 1/4*": [33, 43, 63, 73, 76, 84, 88, 98, 100, 121, 122, 133, 138, 161, 166, 179, 191, 205, 272, 302, 311, 336, 339, 342, 349, 353, 365, 384, 802, 810, 813, 815, 826, 888, 937, 938], "ζ = 1/2": [51, 51, 66, 66, 81, 81, 87, 87, 107, 107, 126, 126, 151, 151, 173, 173, 189, 189, 290, 290, 322, 322, 346, 346, 355, 355, 371, 371, 808, 808, 820, 820, 850, 850, 937, 937]}, "(0, 0, ζ)": {"ζ = 0": [0, 0, 0, 62, 77, 77, 101, 101, 102, 102, 131, 134, 134, 141, 156, 194, 194, 206, 296, 302, 302, 328, 331, 348, 352, 352, 385, 387, 800, 800, 811, 811, 834, 893, 937, 938], "ζ = 1/2*": [28, 28, 45, 70, 70, 74, 92, 92, 110, 110, 126, 133, 142, 142, 157, 184, 184, 193, 303, 303, 305, 334, 336, 340, 353, 353, 382, 383, 798, 798, 813, 813, 845, 886, 937, 938], "ζ = 1": [43, 43, 62, 62, 78, 78, 87, 87, 115, 115, 122, 122, 154, 154, 167, 167, 169, 169, 304, 304, 324, 324, 342, 342, 354, 354, 379, 379, 797, 797, 814, 814, 867, 867, 937, 937]}}, "density_of_states": {"bin_width_cm-1": 50, "percent_of_modes": [3, 19, 13, 14, 1, 3, 14, 11, 0, 0, 0, 0, 0, 0, 0, 1, 12, 3, 6]}, "mean_frequency_cm-1": 341, "mean_frequency_by_element_cm-1": {"Ba": 102, "W": 191, "O": 438}, "debye_temperature_of_the_mean_frequency_K": 653, "widest_gap_cm-1": 410, "branch_groups": [{"branches": 18, "range_cm-1": [0, 206], "kinetic_energy_percent": {"O": 40, "Ba": 33, "W": 27}}, {"branches": 10, "range_cm-1": [268, 387], "kinetic_energy_percent": {"O": 95}}, {"branches": 6, "range_cm-1": [797, 901], "kinetic_energy_percent": {"O": 88, "W": 12}}, {"branches": 2, "range_cm-1": [933, 942], "kinetic_energy_percent": {"O": 100}}], "zero_point_energy_meV_per_atom": 63.4, "vibrational_free_energy_meV_per_atom": {"50 K": 63, "100 K": 60, "200 K": 45, "298 K": 22, "600 K": -85, "1000 K": -281}, "vibrational_entropy_J_per_K_mol_atoms": {"50 K": 3.4, "100 K": 9.2, "200 K": 18.9, "298 K": 26.0, "600 K": 40.9, "1000 K": 52.9}, "isochoric_heat_capacity_J_per_K_mol_atoms": {"50 K": 5.9, "100 K": 11.2, "200 K": 16.5, "298 K": 19.3, "600 K": 22.9, "1000 K": 24.1}, "isochoric_specific_heat_at_298_K_J_per_g_K": 0.3, "mean_on_site_force_constant_N_per_m": {"Ba": 97, "W": 1043, "O": 260}, "rms_displacement_along_one_axis_at_298_K_Å": {"Ba": 0.095, "W": 0.09, "O": 0.119}, "rms_displacement_along_one_axis_at_0_K_Å": {"Ba": 0.038, "W": 0.033, "O": 0.064}, "rms_displacement_by_axis_at_298_K_Å": {"Ba": {"c": 0.089, "perpendicular to c": 0.098}, "W": {"c": 0.098, "perpendicular to c": 0.085}, "O": {"c": 0.12, "perpendicular to c": 0.119}}}, "measured": ["The measured highest Raman-active phonon that isn't an LO mode is 926 cm⁻¹, the highest Raman-active mode, at room temperature, by Raman scattering, on a single crystal (Manjón et al., arXiv:cond-mat/0605647, 2006).", "A measured frequency includes anharmonicity, which a harmonic one leaves out, and a mode that the measurement doesn't see can lie higher.", "Measured: heat capacity 133.8 J/(mol K) (298 K).", "Measured: heat capacity 133.8 J/(mol K), or 22.3 J/(K·mol of atoms) (298 K).", "Measured: highest zone-centre phonon 924 cm⁻¹ (scheelite, tetragonal, powder, Raman).", "Measured: highest zone-centre phonon 926 cm⁻¹ (scheelite, single crystal, 300 K, Raman scattering).", "Measured: standard entropy 152 J/(mol K) (tetragonal).", "Measured: standard entropy 154.1 J/(mol K) (298 K).", "Measured: standard entropy 25.68 J/(K·mol of atoms) (298 K)."], "ground_state": {"method": "r²SCAN", "program": "dft", "energy_above_hull_meV_per_atom": 0, "magnetic_order": "none"}, "notes_on_the_results": {"notes": ["The optical frequencies at Γ are without the shift of the longitudinal modes, which takes none above the highest.", "The zone's boundary is listed only where a wave doubles the cell. The softest mode there has 48% of its kinetic energy on W, 31% on Ba and 21% on O, and moves the atoms mostly perpendicular to c. O moves furthest."]}, "run_times": {"this_property": ["r²SCAN single point, 11 runs (12 atoms, 4×4×4 k-mesh): 10 to 19 s each on 4 vCPUs (AMD EPYC), summing to 3.0 min.", "r²SCAN single point, 32 runs (24 atoms, 32 k-points): 9 to 17 s each on 16 vCPUs, summing to 5.9 min.", "r²SCAN DFPT permittivity and Born charges with their ground state (12 atoms, 4×4×4 k-mesh, further k-points of its own for the field's response): 8 s on 16 vCPUs (AMD EPYC).", "phonopy, phonon spectrum and thermal properties from given force constants (12 atoms): 5 s on 4 vCPUs (AMD EPYC).", "phonopy, phonon density of states from given force constants (12 atoms): 4 s on 4 vCPUs (AMD EPYC).", "phonopy, phonon dispersion from given force constants (12 atoms): 2 s on 4 vCPUs (AMD EPYC).", "Together these used 1.8 vCPU-hours."]}}